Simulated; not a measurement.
{"formula": "Cs3Ag2PuCl9", "space_group": "P-3m1", "property": "magnetic ground state among collinear orders", "method": {"name": "r²SCAN+U (U = 1 eV on Pu)", "program": "dft", "known_error": "Our tests don't give its error for the magnetic order of a compound of Np or Pu, and it can choose the wrong order, or give one to a crystal that really has none."}, "notes": ["The moments are spins alone, and a site's is that within a sphere whose radius is about 0.4 of its atom's shortest bond.", "A label such as Cl1 counts that element's sites, in the structure's order.", "The values with spin–orbit coupling rest on a further run, with no atom moved and the spins started along c. All the others leave it out. A small change in an actinide's spin doesn't show that the coupling matters little.", "The polarisation is averaged over about 0.1 eV.", "The moments on plutonium are the spins alone, without the orbital moment, which opposes the spin and is usually as large or larger. The real moments on plutonium, and their order, may be quite different, or they may vanish. With five 5f electrons plutonium's real moment is about 1 μB at most, and with six it is zero, so a larger spin here doesn't mean a larger real moment."], "caution": "Some of these results are doubtful; see the notes after them.", "values": {"magnetic_order": "ferromagnetic", "kind_of_order_is_decided_in_this_method": false, "net_moment_μB_per_formula_unit": 4.0, "magnetisation_T": 0.1, "site_moments_μB": {"Ag": -0.13, "Pu": 4.32, "Cl1": -0.06, "Cl2": -0.03}, "spin_polarisation_at_fermi_level_percent": 90, "whole_band_gap_of_the_insulating_spin_eV": 2.41, "with_spin_orbit": {"sizes_of_spin_moments_μB": {"Pu": 4.08}, "net_spin_moment_μB_per_formula_unit": 3.86}, "without_it_on_the_same_k_points": {"sizes_of_spin_moments_μB": {"Pu": 4.32}, "net_spin_moment_μB_per_formula_unit": 4.0}, "list_of_orders": [{"order": "parallel spins", "energy_meV_per_magnetic_atom": 0}, {"order": "spins opposed in none of the Pu–Pu pairs at 7.50 Å, all at 7.58 Å and all at 9.32 Å", "energy_meV_per_magnetic_atom": 4.7}, {"order": "spins opposed in none of the Pu–Pu pairs at 7.50 Å, all at 7.58 Å and none at 9.32 Å", "energy_meV_per_magnetic_atom": 7.5}, {"order": "spins opposed in all of the Pu–Pu pairs at 7.50 Å, half at 7.58 Å and all at 9.32 Å", "energy_meV_per_magnetic_atom": 7.9}]}, "structure": {"cell": {"a": 7.554, "c": 9.324}, "sites": [["Cs", "1a", 0, 0, 0], ["Cs", "2d", "1/3", "2/3", 0.304], ["Ag", "2d", "1/3", "2/3", 0.8499], ["Pu", "1b", 0, 0, 0.5], ["Cl", "3e", 0.5, 0, 0], ["Cl", "6i", 0.1668, 0.8332, 0.662]], "relaxed_in": "r²SCAN+U (U = 1 eV on Pu)", "starting_structure": "a calculated one from the Alexandria database"}, "ground_state": {"method": "r²SCAN+U", "program": "dft", "energy_above_hull_meV_per_atom": 9}, "notes_on_the_results": {"notes": ["By their coarse meshes of k-points, the list's energies can be several meV off.", "The magnetic order is undecided, since the lowest states are too close to rank with confidence. One of them has opposed spins and no net moment, and the values are for another.", "No state is clearly lower than this one, of those found from 11 collinear starts. The list's distances and energies, per Pu, are from rougher runs with fewer k-points, on the structure relaxed from parallel spins. With the two compared states relaxed and with the full k-points, the best other state (spins opposed in half of the pairs at 7.50 Å, 3/4 at 7.58 Å and all at 9.32 Å) lies 2.3 meV per Pu lower. That is so slight that parallel spins are shown by convention. The best other state turns over less often than the simplest orders do, as with two layers up and two down, or unevenly, as with one spin in four. Against parallel spins, the lowest of the simplest lies at +3.9 meV per Pu with the full k-points. The list leaves out further states, from +7.9 up.", "An order of the f orbitals strains the crystal by up to 0.7% and shifts atoms by up to 0.02 Å, which is averaged out in the structure that is given.", "The electrons with a U may settle in several states, and this is the lowest that a search found in this cell. The orbitals with a U have less symmetry than the starting structure, and the atoms were free to follow. A run that starts from free atoms' orbitals, with high parallel spins, ends instead in an insulator. That lies 12 meV per atom above the lowest state that a search of the orbitals finds, with both on a starting guess that a learned potential had relaxed and DFT hadn't.", "The ground state's Fermi level lies about 0.2 eV below a gap of about 0.7 eV, with 1 hole between them for every 15 atoms. It is a half-metal, with its gap in the minority spin. The polarisation's average reaches an edge of that gap, so the polarisation isn't a half-metal's 100% in the other spin, and the crystal may only be near one.", "The crystal comes out as a metal with its U, which suits insulators: a U favours moments, and an order of charges or orbitals that would open a gap can be missed."]}}